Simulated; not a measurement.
{"series": "A molecule parts over two of the surface's atoms (the etchant: HF; the proton's relay: H₂O; the cation's halogens: Cl₂; the atoms to which its halves are drawn: a cation and O)", "what_changes": "the surface and its site", "about": "These values are gathered from the members' own records, and the series may have further members that aren't given here. A pair of members is compared in the methods that have both. The methods disagree on it if two put it in opposite orders, each by more than any stated margin, and it's otherwise too close to tell if one is within that margin. Signs are counted likewise. A percentage is null where the mean size is within the margin. Agreement between methods doesn't show that they're right.", "quantities": [{"quantity": "the adsorption energy, in eV", "methods_and_checks": ["Plane-wave PAW DFT on slabs in the DFT code, with no zero-point terms. A learned potential proposed the structures, r²SCAN+rVV10 converged them, and any other method is a single point on those. This sort of step hasn't been checked against measurements. Where 17 saddles from the same search were set against experiments, mostly for small molecules on silicon and metals, r²SCAN+rVV10's energy from the gas was off by 0.38 eV on average (70% of their mean size), and too low in 16. RPBE has no dispersion term, so can put a state that dispersion binds, as it does a large adsorbed molecule, far too high. The methods' agreement is therefore also counted without it."], "members": [{"member": "chlorinated monoclinic HfO₂(-111), with 2.3 terminal Cl and 6.9 bridging Cl per nm²; site 2, Hf and O", "note": "Its own record lists a doubt.", "r²SCAN+rVV10": -0.9, "HSE06-D3(BJ)": -0.82, "rev-vdW-DF2": -0.79, "RPBE": -0.26, "ωB97M-V": -0.82}, {"member": "chlorinated rutile TiO₂(110), with 2.6 terminal Cl and 2.6 bridging Cl per nm²; site 2, Ti and O", "note": "Its own record lists a doubt. Its path starts with one bond already parted, for which no saddle was located. Its path starts after some of the surface's atoms have changed their bonds, whose barrier wasn't calculated. In its path's product the new halogen lies nearer to a second cation, Ti103.", "r²SCAN+rVV10": -2.33, "HSE06-D3(BJ)": -2.13, "rev-vdW-DF2": -1.93, "RPBE": -0.65, "ωB97M-V": -2.21}], "agreement": {"margin": 0.03, "all methods but RPBE": {"on_each_member's_sign": {"agree": 2, "disagree": 0}, "on_each_pair's_order": {"agree": 1, "disagree": 0}}, "all methods": {"on_each_member's_sign": {"agree": 2, "disagree": 0}, "on_each_pair's_order": {"agree": 1, "disagree": 0}}, "HSE06-D3(BJ) against r²SCAN+rVV10": {"on_each_member's_sign": {"agree": 2, "disagree": 0}, "on_each_pair's_order": {"agree": 1, "disagree": 0}, "mean_difference": 0.14, "mean_absolute_difference_as_percent_of_the_mean_size": 8.7, "mean_absolute_difference_in_changes_between_members_as_percent_of_their_mean_size": 8.4}, "rev-vdW-DF2 against r²SCAN+rVV10": {"on_each_member's_sign": {"agree": 2, "disagree": 0}, "on_each_pair's_order": {"agree": 1, "disagree": 0}, "mean_difference": 0.255, "mean_absolute_difference_as_percent_of_the_mean_size": 15.8, "mean_absolute_difference_in_changes_between_members_as_percent_of_their_mean_size": 20.3}, "ωB97M-V against r²SCAN+rVV10": {"on_each_member's_sign": {"agree": 2, "disagree": 0}, "on_each_pair's_order": {"agree": 1, "disagree": 0}, "mean_difference": 0.1, "mean_absolute_difference_as_percent_of_the_mean_size": 6.2, "mean_absolute_difference_in_changes_between_members_as_percent_of_their_mean_size": 2.8}, "RPBE against r²SCAN+rVV10": {"on_each_member's_sign": {"agree": 2, "disagree": 0}, "on_each_pair's_order": {"agree": 1, "disagree": 0}, "mean_difference": 1.16, "mean_absolute_difference_as_percent_of_the_mean_size": 71.8, "mean_absolute_difference_in_changes_between_members_as_percent_of_their_mean_size": 72.7}}}]}